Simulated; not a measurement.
{"formula": "K2Cr3S6", "space_group": "C2/m", "property": "band gap", "method": {"name": "HSE06, without phonons or spin–orbit coupling", "program": "dft", "known_error": "In our tests HSE06 left no gap in two magnets that are measured to have one of about 1 eV or more."}, "notes": ["The calculation keeps the crystal's symmetry, so it could miss a gap that needs orbitals or charges to order, or atoms to pair.", "The remaining notes are on the crystal's structure and ground state.", "Without a U, r²SCAN can turn an insulating sulfide or selenide with moments into a metal, as r²SCAN did GaV₄S₈ in our tests, though most such metals had no gap in HSE06 either.", "r²SCAN can give a metal moments that are too large, or that the real one lacks, and can choose the wrong order."], "caution": "The crystal's structure or ground state is in some doubt; see the notes after the results.", "structure": {"cell": {"a": 6.071, "b": 10.514, "c": 7.685, "beta": 105.23}, "sites": [["K", "4g", 0, 0.1668, 0], ["Cr", "2c", 0, 0, 0.5], ["Cr", "4h", 0, 0.3335, 0.5], ["S", "4i", 0.276, 0, 0.3226], ["S", "8j", 0.2262, 0.1659, 0.6767]], "relaxed_in": "r²SCAN", "starting_structure": "a calculated one, made by putting other elements into a structure from the Materials Project or the Crystallography Open Database and relaxing it with the learned potential PET-OMat"}, "values": {"band_gap_eV": 0.0}, "ground_state": {"method": "r²SCAN", "program": "dft", "energy_above_hull_meV_per_atom": 18, "band_gap_eV": 0.0, "magnetic_order": "ferromagnetic", "kind_of_order_is_decided_in_this_method": false}, "notes_on_the_results": {"notes": ["It isn't counted as a half-metal in HSE06: the minority spin has a gap of 3.02 eV, but the Fermi level lies at or beyond its lower edge.", "The remaining notes are on the crystal's structure and ground state.", "The magnetic order is undecided, since the lowest states are too close to rank with confidence."]}, "run_times": {"this_property": ["HSE06 single point with band energies, 2 runs (11 atoms, 63 k-points, bands at 9 k-points, spin-polarised): 4.2 to 4.5 min each on 16 vCPUs (AMD EPYC).", "PBEsol+U single point, 6 runs (11 atoms, 12 k-points, spin-polarised): 4 to 10 s each on 4 vCPUs (Intel Xeon 6975P-C), summing to 41 s.", "PBEsol+U search for the lowest filling of the orbitals (11 atoms, 12 k-points, spin-polarised, light settings): 7 s on 4 vCPUs (Intel Xeon 6975P-C).", "Together these used 2.4 vCPU-hours."]}}